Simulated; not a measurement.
{"material": "V3Ga2N", "space_group": "P4_132 (213)", "method": "Plane-wave PAW DFT in our DFT code, on a perfect, fully ordered crystal, which may really be disordered, or stable only at another pressure or temperature. The main method, r²SCAN, relaxed it at 0 K within its space group, and searched its primitive cell for a lower electronic or magnetic state. Its Fermi surface is in r²SCAN, PBEsol, LAK (the meta-GGA of Lebeda, Aschebrock and Kümmel), HSE06 and r²SCAN with spin–orbit coupling, all from that structure and any moments, with no further search. Spin–orbit coupling is left out unless it's named. The interpolated bands were cut into sheets at a row of energies, for a thermal mean at 295 K, and Chambers's formula was summed over the electrons' semiclassical orbits on them, without magnetic breakdown. Except in any section on phonons, the scattering isn't calculated. Every state is assumed to have either the same mean free path λ or the same relaxation time, whose size then cancels from the weak-field Hall coefficient. In r²SCAN with spin–orbit coupling the sheets are the program's coarser ones, since the run with the usual ones failed. The Hall tensors for assumed scattering in r²SCAN, PBEsol, LAK, HSE06 and r²SCAN with spin–orbit coupling, at 295 K, and any bands' parts of them, come instead from further runs, in which our own code summed the weak-field limit of Chambers's formula over the sheets' triangles, with no orbits. Those sheets were cut at the usual accuracy. In r²SCAN, PBEsol, LAK and r²SCAN with spin–orbit coupling that sum took a denser row of energies, since its terms change sharply with energy.", "definitions": "The Hall tensor R is that of E = (R B) × J, and is negative for electrons. Its mean is a third of its trace. The Hall density is 1/|eR|, from that mean, and counts the carriers only for a single round pocket. ρλ is the resistivity times an equal path, and its mean is that of the mean conductivity. The Hall mobility is the size of the mean R over the mean resistivity, so in an anisotropic metal it mixes directions. It's left out where the anisotropy is extreme, or puts it above the mobility for every choice of axes. The ballistic conductance is per area of the named plane. x lies along a, y in the plane of a and b, and z at right angles to both.", "tests": "Our tests, as shares of a Hall tensor's largest component (or of 0.5e-10 m³/C, if that is more), for assumed scattering: in the main method, finer meshes and sheets moved about 4,000 metals' tensors at 0 K by a median 0.3%, about one in 100 by over 10%, and the worst by 56%. Our own sum over the triangles stands in for the orbits where the usual sheets failed, where ρλ differs over tenfold between directions, or where the tensors at 0 and 295 K lie very far apart. In PBEsol, VASP with BoltzTraP2 repeated 131 cells of up to 8 atoms within a median 2.5% for equal paths and 5% for equal times, though a tenth were over about 20% off, and the worst 73%. The finer settings moved the mean transverse magnetoresistance at 100 T nm by a median 0.3% of itself and up to 20%, where it's over 0.001%. HSE06's k-mesh is twice as coarse as the others', and neither it nor the phonons' meshes were tested.", "lab_check": "Our Hall coefficients missed their lab check, which was fixed beforehand for equal paths. In 15 nonmagnetic compounds at room temperature, two of them silicides and none an aluminide, the main method's differed from the measured ones by a median 59%, with one sign wrong, and 5 of 14 elements' signs were wrong too. For equal times the compounds' differed by 57%, with no sign wrong. With the phonons' own scattering they differed by 39%, with no sign wrong, in the 14 that gave a value. Most of the measurements are of films or were read off figures, and three doubtful ones were left out. Other studies of three of our worst misses, which we looked for only afterwards, differ from those used by up to tenfold and lie nearer to ours, so these figures may overstate our errors up to twofold.", "doubts": ["Some of these results are doubtful; see the notes after them."], "with_the_phonons'_scattering": "Its phonons weren't calculated, so its stability is unchecked too.", "Hall_coefficient_at_295_K_for_assumed_scattering_1e-10_m3_C": {"r²SCAN": {"equal_mean_free_paths": 0.015, "equal_relaxation_times": -9.31}, "PBEsol": {"equal_mean_free_paths": 0.785, "equal_relaxation_times": -9.05}, "LAK": {"equal_mean_free_paths": -0.203, "equal_relaxation_times": -9.78}, "HSE06": {"equal_mean_free_paths": 10.9, "equal_relaxation_times": -12.9}, "r²SCAN with spin–orbit coupling": {"equal_mean_free_paths": -0.311, "equal_relaxation_times": -10.1}}, "its_mean_for_equal_paths": {"sign": "The methods disagree on its sign.", "range_across_methods_1e-10_m3_C": 11.2, "as_percent_of_their_mean_size": 460.0, "equal_times_give_the_opposite_sign_in": ["PBEsol", "HSE06"]}, "from_that_mean": {"LAK": {"sign": "as of electrons", "Hall_density_1e22_per_cm3": 30.7, "Hall_density_per_atom": 3.61, "Hall_mobility_for_each_nm_of_path_cm2_V_s": 0.0442}, "r²SCAN with spin–orbit coupling": {"sign": "as of electrons", "Hall_density_1e22_per_cm3": 20.1, "Hall_density_per_atom": 2.36, "Hall_mobility_for_each_nm_of_path_cm2_V_s": 0.0721}}, "by_band_in_r²SCAN_for_equal_paths": {"about": "The bands near the Fermi level, upwards in energy, but for those with next to no part. Two that a screw axis sticks together on a face of the zone count as one.", "bands": [{"percent_of_the_conductivity": 2.1, "part_of_the_mean_Hall_coefficient_1e-10_m3_C": 2.34}, {"percent_of_the_conductivity": 49.8, "part_of_the_mean_Hall_coefficient_1e-10_m3_C": 18.7}, {"percent_of_the_conductivity": 47.9, "part_of_the_mean_Hall_coefficient_1e-10_m3_C": -21.0}, {"percent_of_the_conductivity": 0.1, "part_of_the_mean_Hall_coefficient_1e-10_m3_C": -0.064}]}, "magnetoresistance": {"about": "The rise of the resistivity in a field, in % and to no finer than 0.001, for equal paths. It depends only on the field times the path. A mean is over fields and currents along x, y and z. These values have no lab check.", "transverse_mean": {"r²SCAN": {"100 T nm": 5.0, "1000 T nm": 120.0}, "PBEsol": {"100 T nm": 4.8, "1000 T nm": 110.0}, "LAK": {"100 T nm": 5.3, "1000 T nm": 110.0}, "HSE06": {"100 T nm": 6.0, "1000 T nm": 130.0}, "r²SCAN with spin–orbit coupling": {"100 T nm": 5.3, "1000 T nm": 130.0}}, "longitudinal_mean": {"r²SCAN": {"100 T nm": 1.6, "1000 T nm": 20.0}, "PBEsol": {"100 T nm": 1.8, "1000 T nm": 23.0}, "LAK": {"100 T nm": 1.6, "1000 T nm": 19.0}, "HSE06": {"100 T nm": 2.1, "1000 T nm": 26.0}, "r²SCAN with spin–orbit coupling": {"100 T nm": 1.7, "1000 T nm": 18.0}}}, "Fermi_surface": {"r²SCAN": {"rho_lambda_1e-16_ohm_m2": 42.9, "mean_speed_1e5_m_s": 1.61, "ballistic_conductance_1e15_S_m2": {"(001)": 0.171, "(110)": 0.175, "(111)": 0.176}}, "PBEsol": {"rho_lambda_1e-16_ohm_m2": 37.7, "mean_speed_1e5_m_s": 1.48, "ballistic_conductance_1e15_S_m2": {"(001)": 0.195, "(110)": 0.199, "(111)": 0.201}}, "LAK": {"rho_lambda_1e-16_ohm_m2": 46.0, "mean_speed_1e5_m_s": 1.67, "ballistic_conductance_1e15_S_m2": {"(001)": 0.161, "(110)": 0.163, "(111)": 0.165}}, "HSE06": {"rho_lambda_1e-16_ohm_m2": 57.5, "mean_speed_1e5_m_s": 2.16, "ballistic_conductance_1e15_S_m2": {"(001)": 0.13, "(110)": 0.129, "(111)": 0.131}}, "r²SCAN with spin–orbit coupling": {"rho_lambda_1e-16_ohm_m2": 43.1, "mean_speed_1e5_m_s": 1.58, "ballistic_conductance_1e15_S_m2": {"(001)": 0.17, "(110)": 0.174, "(111)": 0.175}}}, "at_0_K": {"Hall_coefficient_1e-10_m3_C": {"r²SCAN": {"equal_mean_free_paths": 21.9, "equal_relaxation_times": 6.26}, "LAK": {"equal_mean_free_paths": 28.2, "equal_relaxation_times": 12.3}, "HSE06": {"equal_mean_free_paths": 87.6, "equal_relaxation_times": 20.9}, "r²SCAN with spin–orbit coupling": {"equal_mean_free_paths": 21.5, "equal_relaxation_times": 4.85}}, "largest_change_of_a_component_with_finer_meshes_and_sheets_in_r²SCAN": {"equal_mean_free_paths": {"1e-10_m3_C": 0.046, "percent_of_the_largest_component": 0.2}, "equal_relaxation_times": {"1e-10_m3_C": 0.082, "percent_of_the_largest_component": 1.3}}}, "copper_calculated_likewise": {"Hall_coefficient_at_295_K_1e-10_m3_C": {"with_the_phonons'_scattering": {"r²SCAN": -0.399, "PBEsol": -0.389, "RPBE": -0.477}, "equal_mean_free_paths": {"r²SCAN": -0.357, "PBEsol": -0.358, "LAK": -0.35, "HSE06": -0.375}, "equal_relaxation_times": {"r²SCAN": -0.452, "PBEsol": -0.453, "LAK": -0.444, "HSE06": -0.472}}, "transverse_magnetoresistance_at_100_T_nm_percent": {"r²SCAN": 0.027, "PBEsol": 0.027, "LAK": 0.027, "HSE06": 0.028}}, "structure_in_r²SCAN": {"conventional_cell": {"lengths_A": [6.5573, 6.5573, 6.5573], "angles_deg": [90.0, 90.0, 90.0]}, "primitive_vectors_A": [[6.5573, 0.0, 0.0], [0.0, 6.5573, 0.0], [0.0, 0.0, 6.5573]], "fractional_sites": [["V", 0.125, 0.2071, 0.4571], ["V", 0.375, 0.7929, 0.9571], ["V", 0.875, 0.7071, 0.0429], ["V", 0.625, 0.2929, 0.5429], ["V", 0.4571, 0.125, 0.2071], ["V", 0.9571, 0.375, 0.7929], ["V", 0.0429, 0.875, 0.7071], ["V", 0.5429, 0.625, 0.2929], ["V", 0.2071, 0.4571, 0.125], ["V", 0.7929, 0.9571, 0.375], ["V", 0.7071, 0.0429, 0.875], ["V", 0.2929, 0.5429, 0.625], ["Ga", 0.0691, 0.0691, 0.0691], ["Ga", 0.4309, 0.9309, 0.5691], ["Ga", 0.9309, 0.5691, 0.4309], ["Ga", 0.5691, 0.4309, 0.9309], ["Ga", 0.8191, 0.3191, 0.1809], ["Ga", 0.6809, 0.6809, 0.6809], ["Ga", 0.3191, 0.1809, 0.8191], ["Ga", 0.1809, 0.8191, 0.3191], ["N", 0.375, 0.375, 0.375], ["N", 0.125, 0.625, 0.875], ["N", 0.625, 0.875, 0.125], ["N", 0.875, 0.125, 0.625]]}, "notes_on_the_results": {"doubts": ["In r²SCAN the search couldn't confirm that it has no lower, magnetic state.", "In HSE06 the program warned of a possible lower state, with a gap or unpaired spins, though true metals can get that warning too. None was searched for.", "The mean Hall coefficient's sign depends on the scattering: r²SCAN's for equal paths is the opposite of that for equal times, and so may be wrong.", "In r²SCAN its bands' parts of the mean Hall coefficient for equal paths nearly cancel, so unequal scattering could change even its sign.", "In HSE06 the Hall tensor's terms change sharply with energy, which our row of energies may not resolve, so at 295 K it may be 10% off or more."]}, "run_times": ["r²SCAN relaxation of the crystal, with a search for lower electronic states, in our DFT code (24 atoms): 1,530 s on 32 vCPUs (Intel Xeon).", "r²SCAN Fermi sheets at 295 K, with their orbits in a magnetic field, in our DFT code (24 atoms): 232 s on 16 vCPUs (AMD EPYC).", "r²SCAN Fermi sheets at 0 K, with their orbits in a magnetic field, in our DFT code, 2 runs (24 atoms): 50 to 93 s each on 16 vCPUs (AMD EPYC 9R45, Intel Xeon).", "PBEsol Fermi sheets at 295 K, with their orbits in a magnetic field, in our DFT code (24 atoms): 330 s on 16 vCPUs (Intel Xeon).", "LAK Fermi sheets at 295 K, with their orbits in a magnetic field, in our DFT code (24 atoms): 339 s on 16 vCPUs (Intel Xeon).", "LAK Fermi sheets at 0 K, with their orbits in a magnetic field, in our DFT code (24 atoms): 48 s on 16 vCPUs (Intel Xeon).", "HSE06 Fermi sheets at 295 K, with their orbits in a magnetic field, in our DFT code (24 atoms): 278 s on 16 vCPUs (AMD EPYC).", "HSE06 Fermi sheets at 0 K, with their orbits in a magnetic field, in our DFT code (24 atoms): 700 s on 16 vCPUs (Intel Xeon).", "r²SCAN with spin–orbit coupling Fermi sheets at 295 K, with their orbits in a magnetic field, in our DFT code, in which at least one calculation stopped for want of memory: 1,052 s on 16 vCPUs (Intel Xeon).", "r²SCAN with spin–orbit coupling Fermi sheets at 295 K, with their orbits in a magnetic field, in our DFT code (24 atoms): 411 s on 16 vCPUs (Intel Xeon).", "r²SCAN with spin–orbit coupling Fermi sheets at 0 K, with their orbits in a magnetic field, in our DFT code (24 atoms): 168 s on 16 vCPUs (Intel Xeon).", "r²SCAN Fermi sheets at 295 K, for the sum over their triangles, in our DFT code, 2 runs (24 atoms): 115 to 477 s each on 16 vCPUs (AMD EPYC).", "PBEsol Fermi sheets at 295 K, for the sum over their triangles, in our DFT code, 2 runs (24 atoms): 683 to 884 s each on 16 vCPUs (AMD EPYC, Intel Xeon).", "LAK Fermi sheets at 295 K, for the sum over their triangles, in our DFT code, 2 runs (24 atoms): 277 to 551 s each on 16 vCPUs (AMD EPYC, Intel Xeon).", "HSE06 Fermi sheets at 295 K, for the sum over their triangles, in our DFT code (24 atoms): 1,252 s on 16 vCPUs (Intel Xeon).", "r²SCAN with spin–orbit coupling Fermi sheets at 295 K, for the sum over their triangles, in our DFT code, in which at least one calculation stopped for want of memory, 2 runs: 219 to 348 s each on 16 vCPUs (AMD EPYC, Intel Xeon).", "r²SCAN with spin–orbit coupling Fermi sheets at 295 K, for the sum over their triangles, in our DFT code, 2 runs (24 atoms): 800 to 2,821 s each on 32 vCPUs (AMD EPYC, Intel Xeon)."]}